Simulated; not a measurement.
{"formula": "Ba2EuSbO6", "space_group": "Fm-3m", "property": "lattice thermal conductivity", "of": {"temperature_K": 300}, "method": {"name": "harmonic phonons by finite displacements in r²SCAN", "program": "Our DFT code for the forces and phonopy 4.13 for the interpolation, with our own scripts for the force constants and sums", "known_error": "In our tests of r²SCAN, 11 of 136 crystals with a measured structure had an imaginary mode, and in 7 crystals whose lowest mode was at 20i to 73i cm⁻¹, VASP's lay within 9 cm⁻¹ of it."}, "notes": ["Its magnetic state has less symmetry than its space group, as has any distortion that comes with it, which can split modes, and where it makes two kinds of one named point, the softer is listed.", "The values leave out spin–orbit coupling.", "The remaining notes are on the crystal's structure and ground state.", "r²SCAN puts Eu's filled 4f levels too high, which narrows the gap of a compound of divalent Eu or closes it, and its volume can be 5% too small. It also binds trivalent Eu too weakly, by about 0.6 eV for each Eu atom beyond its usual error, in our test against measurement.", "Beside the open 4f shell of trivalent Ce, Eu or Yb, the gap in r²SCAN usually opens at the 4f levels, and was 4 to 8 times too narrow in our tests on five oxides.", "r²SCAN can choose the wrong magnetic order, or give one to a crystal that really has none."], "caution": "Some of these results are doubtful; see the notes after them.", "values": {"conductivity_W_per_m_K": null}, "structure": {"cell": {"a": 8.514}, "sites": [["Ba", "8c", 0.25, 0.25, 0.25], ["Eu", "4a", 0, 0, 0], ["Sb", "4b", 0.5, 0.5, 0.5], ["O", "24e", 0.2663, 0, 0]], "relaxed_in": "r²SCAN", "starting_structure": "a measured one from the Crystallography Open Database"}, "ground_state": {"method": "r²SCAN", "program": "our DFT code", "energy_above_hull_meV_per_atom": 0, "magnetic_order": "ferromagnetic", "kind_of_order_is_decided_in_this_method": false}, "notes_on_the_results": {"notes": ["No conductivity was calculated, since the Boltzmann equation needs every phonon to be real.", "There are imaginary modes at 1 of the 4 wavevectors that were calculated. The lowest calculated mode is 75i cm⁻¹ at Γ. It has 100% of its kinetic energy on O. O moves furthest. So the crystal would distort at 0 K, unless zero-point motion prevents it. Heat can make such a structure stable, which harmonic phonons can't show.", "The remaining notes are on the crystal's structure and ground state.", "Its Eu has a moment of about 6 μB, which marks it as trivalent, or nearly so. The real trivalent ion has no moment in its ground state, since its orbital moment, which is left out here, cancels its spin. r²SCAN also puts its one empty majority-spin 4f level at or just above the Fermi level, which closes any real gap or makes it far too narrow.", "The magnetic order is undecided, since the lowest states are too close to rank with confidence.", "The gap depends on the order: in r²SCAN and on the same k-points, another state, with opposed spins and no net moment, has a gap that is 0.15 eV wider.", "A distortion to a lower symmetry strains the crystal by up to 0.3%, which is averaged out in the structure that is given."]}, "run_times": {"this_property": ["Our DFT code, r²SCAN single point, 35 runs (spin-polarised): from 15 s (10 atoms, 8×8×8 k-mesh) to 2.4 min (20 atoms, 256 k-points) on 16 vCPUs (AMD EPYC), summing to 53 min.", "Our DFT code, PBEsol+U single point, 4 runs (10 atoms, spin-polarised): from 4 s (50 k-points, light settings) to 7 s (4×4×4 k-mesh) on 4 vCPUs (AMD EPYC), summing to 20 s.", "Our DFT code, PBEsol+U search for the lowest filling of the orbitals, 2 runs (10 atoms, 16 k-points, spin-polarised, light settings): 2 to 10 s each on 4 vCPUs (AMD EPYC).", "Our DFT code, PBEsol+U relaxation (10 atoms, 4×4×4 k-mesh, spin-polarised, 6 steps): 11 s on 4 vCPUs (AMD EPYC).", "Our DFT code, PBEsol+U relaxation (10 atoms, 7×7×7 k-mesh, spin-polarised, 2 steps): 7 s on 16 vCPUs (AMD EPYC).", "Our DFT code, PBEsol+U single point with band energies, 2 runs (10 atoms, 7×7×7 k-mesh, spin-polarised): 10 s (bands at 20 k-points) and 13 s (bands at 61 k-points) on 4 vCPUs (AMD EPYC).", "Our DFT code, PBEsol+U DFPT permittivity and Born charges with their ground state (10 atoms, 4×4×4 k-mesh, 4×4×4 k-mesh for the field's response in a reduced basis, 8×8×8 k-mesh for the sum of the electric susceptibility, spin-polarised): 2.0 min on 4 vCPUs (AMD EPYC).", "phonopy, phonon spectrum and thermal properties from given force constants (10 atoms): 3 s on 4 vCPUs (AMD EPYC).", "phonopy, phonon density of states from given force constants (10 atoms): 2 s on 4 vCPUs (AMD EPYC).", "Together these used 14 vCPU-hours."]}}